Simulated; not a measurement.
{"step": "CH3NCH2* → CH3NCH* + H*", "face": "Ni(111)", "about": "Part of a network of reactions for the thermal atomic layer deposition of Ni on itself. The slab was cut from the crystal at rev-vdW-DF2's lattice (a = 3.497 Å), and is 6.1 Å thick, with its lowest 50% of atoms held. It's a magnet in rev-vdW-DF2, with up to 0.7 μB on an atom, and the learned potentials that proposed its structures take no spin. In rev-vdW-DF2's tests of this slab with Cl, CO and an adatom, a finer k-mesh than the energies' moved an energy of adsorption by up to 0.01 eV (0.8%), a wider cell (where the site was the same) by 0.007 eV (0.4%), and more held layers by 0.01 eV (0.6%), where the percentages are of those energies' mean size. r²SCAN+rVV10 makes the clean slab a stronger magnet than rev-vdW-DF2 does (0.81 μB an atom against 0.65), and can stand apart on it: counted from CH₄ and H₂, it puts a C atom 0.48 eV higher, against at most 0.13 on the pure metals without spin.", "method": "Plane-wave PAW DFT in our DFT code. rev-vdW-DF2 made the structures and vibrations, from starts that learned potentials proposed, and r²SCAN+rVV10, optB88-vdW and RPBE are single points on those structures. optB88-vdW is close kin to rev-vdW-DF2, so their agreement shows little, and RPBE has no dispersion, so it binds large fragments too weakly. A star marks what is adsorbed. Each fragment is alone in its cell on a clean face, where a film that grows is crowded and rough. Energies are electronic, with no zero-point energy unless they say so. The slab is Ni64, with its lowest 32 atoms held, in a cell of 0.85 nm² by 22.5 Å, with a dipole correction. Its k-mesh is 2×2 shifted for structures and 3×3 shifted for energies, which are extrapolated from a Gaussian smearing of 0.2 eV. Each energy had a search for lower electronic states. rev-vdW-DF2's also tested for a magnet, and the other methods have spin only where it found one. Wavenumbers are with the slab held still, so by the reduced mass the stretch of a bond to one of its atoms is too low, by up to about half where that atom is much the lighter. Reactants and products are each at their lowest found, and apart, from runs that aren't among those timed here. Free molecules and solids were relaxed in rev-vdW-DF2 too, in cells and meshes of their own, and each method has one cutoff for them and the slab. Atoms count as bonded within 1.22 times the sum of their covalent radii plus 0.1 Å, and hollows of different stacking aren't told apart.", "search": "The learned potential PET-MAD began 18 scans and 40 guesses with the bonds half made, and refined the lowest, which it also tried at 24 other places. Another learned potential climbed from 32 copies of the lowest tops. DFT tried 2 of the lowest paths, and a lower one may exist. Moves between sites and conformers are taken to be faster than the step. One calculator jumped between all these structures, which is the likely cause of any warning on its trajectory's energy.", "known_errors": ["Against 15 barriers of small molecules on Ru, Rh, Ir and NiAl, derived from measurements (three are those of functionals that match molecular beams, one of them RPBE), the mean absolute error was 0.41 eV (46% of the mean size) in rev-vdW-DF2, 0.50 (55%) in r²SCAN+rVV10, 0.35 (39%) in optB88-vdW and 0.16 (18%) in RPBE. On average rev-vdW-DF2 put the 7 from the gas 0.56 eV (77%) too low, the 5 splittings on the surface 0.29 eV (31%) too low and the 3 recombinations 0.28 eV (22%) too high. In rev-vdW-DF2, 29 differences between them of over 0.2 eV (0.87 on average) were 58% off, and 86% had the right sign. So rev-vdW-DF2 missed our pass mark (0.2 eV and 25%, with differences under 50% off and 85% right in sign). RPBE met it. Trends between faces are barely tested. No measured case had a halogen, a precursor or a large ligand, or was on Mo or a silicide.", "A random 162 steps were searched again on PET-MAD alone, about three times as hard and from another seed. In rev-vdW-DF2 its top was over 0.1 eV lower (about 14% of a typical barrier) in 24, and that much higher in 11. Only 10 of the lower ones were converged saddles that lead to the products, and those were at most 0.5 eV lower.", "As a test of the program alone, VASP made r²SCAN+rVV10 single points on the same structures for 1099 steps of smaller fragments without spin. Its barriers differed from our DFT code's by a mean 0.004 eV (0.6% of their mean size), and by at most 0.03."], "outcome": "The top is a saddle that was converged on DFT's forces, with a negative curvature along its mode. DFT relaxations from its two sides gave the structures before and after it. Those could stop at 0.05 eV/Å, so either may be a shelf and no true minimum.", "top_above_the_reactants_eV": {"rev-vdW-DF2": 0.22, "r²SCAN+rVV10": 0.16, "optB88-vdW": 0.33, "RPBE": 0.31, "range": "0.17 eV, 67% of their mean size (0.17 eV without RPBE)"}, "top_above_the_free_molecule_eV": {"rev-vdW-DF2": -1.11, "r²SCAN+rVV10": -1.35, "optB88-vdW": -0.99, "RPBE": 0.05, "range": "1.40 eV, 160% of their mean size (0.36 eV without RPBE)", "signs": "differ, but only by RPBE's"}, "reaction_energy_eV": {"rev-vdW-DF2": -0.47, "r²SCAN+rVV10": -0.46, "optB88-vdW": -0.38, "RPBE": -0.37, "range": "0.10 eV, 24% of their mean size (0.09 eV without RPBE)", "signs": "agree"}, "rates": {"about": "By transition-state theory, at kT/h over the highest in free energy of the top and the two sides, with no tunnelling, diffusion or count of equivalent paths. Where two fragments meet, a constant is per site, and is to be multiplied by both coverages. The adsorbate's atoms vibrate harmonically on a rigid slab, with imaginary modes and those under 50 cm⁻¹ raised to that, which understates the entropy of what is loosely bound.", "°C": [200, 300, 400], "forward": {"rev-vdW-DF2_zero_point_change_to_the_top_eV": -0.13, "rev-vdW-DF2_prefactor_over_the_top_at_300_°C_per_s": "9.2e+12", "log10_rate_constant_per_s": {"rev-vdW-DF2": [11.9, 12.1, 12.3], "r²SCAN+rVV10": [12.5, 12.6, 12.7], "optB88-vdW": [10.8, 11.2, 11.5], "RPBE": [10.9, 11.3, 11.6], "range": [1.7, 1.4, 1.2], "range_without_RPBE": [1.7, 1.4, 1.2]}}, "backward": {"rev-vdW-DF2_zero_point_change_to_the_top_eV": -0.02, "rev-vdW-DF2_prefactor_over_the_top_at_300_°C_per_s": "7.6e+12", "log10_rate_constant_per_s": {"rev-vdW-DF2": [5.7, 7.0, 7.9], "r²SCAN+rVV10": [6.4, 7.6, 8.4], "optB88-vdW": [5.4, 6.8, 7.7], "RPBE": [5.7, 7.0, 7.9], "range": [1.0, 0.8, 0.7], "range_without_RPBE": [1.0, 0.8, 0.7]}}, "from_the_gas": {"about": "Of an ideal gas that is trapped at every collision, and then either leaves or takes this step, on 15 sites a nm².", "collisions_per_site_and_s_at_10_Pa": [12000.0, 11000.0, 10000.0], "log10_chance_per_collision": {"rev-vdW-DF2": [0.0, 0.0, 0.0], "r²SCAN+rVV10": [0.0, 0.0, 0.0], "optB88-vdW": [0.0, 0.0, 0.0], "RPBE": [-4.5, -4.5, -4.4], "range": [4.5, 4.5, 4.4], "range_without_RPBE": [0.0, 0.0, 0.0]}}}, "in_rev-vdW-DF2": {"apart": {"CH3NCH2*": "C to 1 Ni; N to 2 Ni", "CH3NCH*": "C to 2 Ni; N to 2 Ni", "H*": "H to 3 Ni"}, "along_the_path": {"before": {"eV_against_the_top_on_the_structures_mesh": -0.22, "parting_C1–H2_Å": 1.16, "bonded": "C to 2 Ni; H to 1 Ni; N to 2 Ni"}, "top": {"eV_against_the_top_on_the_structures_mesh": 0.0, "parting_C1–H2_Å": 1.56, "bonded": "C to 2 Ni; H to 1 Ni; N to 2 Ni"}, "after": {"eV_against_the_top_on_the_structures_mesh": -0.62, "parting_C1–H2_Å": 2.65, "bonded": "C to 2 Ni; H to 3 Ni; N to 2 Ni"}}, "at_the_top": {"bonds_to_the_slab_Å": {"C1–Ni(s)": [1.89, 2.04], "H2–Ni(s)": [1.51], "N4–Ni(s)": [1.93, 2.0]}, "own_bonds_Å": {"C1–H3": 1.1, "C1–N4": 1.36, "N4–C5": 1.47, "C5–H6": 1.1, "C5–H7": 1.1, "C5–H8": 1.1}, "bader_charge_e": -0.43, "bader_charges_e": {"C1": 0.21, "H2": -0.03, "H3": 0.06, "N4": -1.06, "C5": 0.32, "H6": 0.02, "H7": 0.03, "H8": 0.03}, "work_function_eV": {"clean": 5.33, "with_it": 4.35}, "d_band_centre_of_the_bonded_atoms_when_clean_eV": -1.46, "moment_of_the_cell_μB": {"clean": 41.45, "with_it": 40.43}, "largest_move_of_a_slab_atom_Å": 0.13, "wavenumbers_cm-1": "847i 116 145 161 225 269 318 397 537 651 871 946 1076 1089 1212 1264 1392 1417 1428 1808 2917 2969 2988 3004", "structure_Å": "C1 0.00 0.00 1.57; H2 -1.53 0.28 1.46; H3 0.03 -0.67 2.44; N4 0.73 1.15 1.61; C5 1.46 1.52 2.83; H6 1.81 0.62 3.37; H7 0.79 2.11 3.48; H8 2.32 2.15 2.56; Ni(s) -1.11 -0.03 0.04; Ni(s) 1.45 0.01 0.13; Ni(s) 0.22 2.21 0.09"}}, "notes": ["No barrier was sought between the gas and its adsorbed state."], "run_times": ["a search for a fragment's poses with the learned potential PET-MAD (72 atoms): 589 s on 16 vCPUs (Intel Xeon).", "a search for a step's saddles with the learned potential PET-MAD (72 atoms): 346 s on 16 vCPUs (AMD EPYC).", "rev-vdW-DF2 search for a saddle and its ends in our DFT code, with the learned potential PET-MAD choosing the steps (72 atoms): 1,888 s on 16 vCPUs (Intel Xeon).", "rev-vdW-DF2 relaxation of a slab in our DFT code (64 atoms): 78 s on 16 vCPUs (AMD EPYC).", "rev-vdW-DF2 single point on a slab in our DFT code, with a search for lower electronic states, 3 runs (64 to 72 atoms): 145 to 172 s each on 16 vCPUs (AMD EPYC, Intel Xeon).", "r²SCAN+rVV10 single point on a slab in our DFT code, with a search for lower electronic states, 2 runs (64 to 72 atoms): 416 to 550 s each on 16 vCPUs (AMD EPYC, Intel Xeon).", "optB88-vdW single point on a slab in our DFT code, with a search for lower electronic states, 2 runs (64 to 72 atoms): 158 to 239 s each on 16 vCPUs (AMD EPYC).", "RPBE single point on a slab in our DFT code, with a search for lower electronic states, 2 runs (64 to 72 atoms): 191 to 316 s each on 16 vCPUs (Intel Xeon).", "searches for saddles and their ends with a learned potential, and not DFT (72 atoms): 16 s on one shared H100.", "rev-vdW-DF2 force constants of an adsorbate by finite differences in our DFT code, 2 runs (72 atoms): 429 to 788 s each on 16 vCPUs (AMD EPYC, Intel Xeon)."]}